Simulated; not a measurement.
{"material": "Hf0.75Zr0.25O2 with Al on 12.5% of the cation sites and compensating vacancies on 3.12% of the O sites, stress-free", "series": ["Fluorite oxides with 4 Al on cation sites and 2 anion vacancies, in a cell of 32 formula units, stress-free: the host changes", "Hf0.75Zr0.25O2 with 2n Al on cation sites and n anion vacancies, in a cell of 32 formula units, stress-free: the number n changes", "Hf0.75Zr0.25O2 with 4 X on cation sites and 2 anion vacancies, in a cell of 32 formula units, stress-free: the element X changes"], "method": "Plane-wave PAW DFT in our DFT code, with static nuclei, in a neutral periodic cell of 32 formula units, Hf21Zr7Al4O62. Structures were searched with the learned potential PET-MAD, which also proposed the steps, and relaxed on r²SCAN+rVV10's forces at the k-point (¼, ¼, ¼). Values in r²SCAN, PBEsol and LDA are each relaxed again in that functional, on its own lattice, and HSE06's are single points on the r²SCAN+rVV10 structures. Energies, gaps and charges are taken on four k-points that include Γ, after a search for lower electronic states, which also tries spin in the main method, and in the others if the gap is narrow. A gap is between the last filled and the first empty level there, a defect's included. The smooth cutoff is centred at 570 eV, or 510 eV in HSE06. The cell's edges are free and its angles held, but for the monoclinic phase's own. The polar phase's long axis is a, its polar and spacer layers alternate along b, and its polar axis is c. Space groups are those of the pure oxides. Each phase was tested for a plateau by relaxing its atoms further, towards 0.001 eV/Å, and then its cell if they moved, and any fall of over 0.5 meV per formula unit was kept. The cations are in one fixed quasi-random arrangement. Coordinations are Hoppe's effective ones, with their weighted bond lengths. PET-MAD tried each compensating vacancy or guest anion on each site in turn, separately in each stress-free phase. With several such vacancies that reaches only a few of their arrangements, so a phase's lowest one may lie several to tens of meV per formula unit under the one that is given. The search for the tetragonal phase leans against forms in which Hf and Zr lose their eighth bond, and of two searches for a sevenfold phase, one that keeps it whole is preferred to one that half collapses. Two cells' levels are lined up by the mean electrostatic potential at their O atoms. There is no vibrational, surface or interface energy.", "known_errors": ["The checks against measurements give mean differences, for r²SCAN+rVV10 unless another method is named. Our marks were set beforehand. A value's is in brackets, and changes between compositions or stresses have to be within 50% of their size, with 80% going the right way.", "The polar phase's lattice constants, against measured ones of HfO2 with Ce, Y or Zr and of ZrO2: 0.6% off on 16 values (mark 1%). This met our marks.", "The HSE06 gap, against a film of Hf0.5Zr0.5O2: 6% too high on 1 value (mark 10%). This met our marks.", "The tetragonal phase's energy over the monoclinic's at 0 K, against the heats of that change in hot HfO2 and ZrO2: 28% too high on 2 values (mark 30%); the change is 98% off. This missed our marks.", "Whether the dopants with which one lab found a high remanent polarisation (Y, La, Sr, Ba, Nd, Sm and Er) favour polar over monoclinic HfO2, at 6.25%, more than those with a low one (Al, Ga, In, Mg, Co and Ni): 42 of 42 pairs go the right way. This met our marks. The order within either group wasn't tested.", "Which way HfO2's phases move with more Y, Sr, Ba, Mg or Ce, against experiment: 5 of 6 go the right way. This met our marks. The wrong one is Mg's.", "Other dopants weren't checked, nor the effects of vacancies or strain.", "VASP's r²SCAN+rVV10 differs by 6% on 23 energies (of 36 meV per formula unit on average).", "In undoped crystals, on 33 energies (of 47 meV per formula unit on average), the differences from the RPA are 6% for r²SCAN+rVV10, 33% for r²SCAN, 13% for PBEsol, 35% for LDA and 50% for HSE06.", "A doped cell's stress-free phases are searched twice, the second time harder. So a lower form may remain.", "Another quasi-random arrangement of the dopants changed 84 energies between phases by 24% on average, and 28 meV per formula unit at most."], "doubts": ["Some of these results are doubtful; see the notes after them."], "energy_over_the_polar_phase_meV_per_formula_unit": {"monoclinic (P2₁/c)": {"r²SCAN+rVV10": -48.1, "r²SCAN": -61.3, "PBEsol": -61.4, "LDA": -51.3, "HSE06": -72.7, "methods_agree_on_the_sign": "yes"}, "antipolar orthorhombic (Pbca)": {"r²SCAN+rVV10": 1.9, "r²SCAN": 7.0, "PBEsol": 0.2, "LDA": -6.5, "HSE06": 8.2, "methods_agree_on_the_sign": "no"}, "tetragonal (P4₂/nmc)": {"r²SCAN+rVV10": -42.2, "r²SCAN": -39.6, "PBEsol": -41.1, "LDA": -48.8, "HSE06": -41.3, "methods_agree_on_the_sign": "yes"}}, "lowest_of_these": {"r²SCAN+rVV10": "monoclinic", "r²SCAN": "monoclinic", "PBEsol": "monoclinic", "LDA": "monoclinic", "HSE06": "monoclinic"}, "r²SCAN+rVV10_over_the_polar_phase_in_two_other_quasi_random_arrangements_searched_once_meV_per_formula_unit": [{"monoclinic": -43.3, "antipolar": 2.6, "tetragonal": -15.5}, {"monoclinic": -40.4, "antipolar": 18.7, "tetragonal": -27.5}], "changes": {"from": "Hf0.75Zr0.25O2, stress-free", "the monoclinic (P2₁/c) phase's energy over the polar phase's, in meV per formula unit": {"r²SCAN+rVV10": -6.6, "r²SCAN": -2.6, "PBEsol": -2.8, "LDA": -4.5, "HSE06": -5.2, "methods_agree_on_the_sign": "yes"}, "the antipolar orthorhombic (Pbca) phase's energy over the polar phase's, in meV per formula unit": {"r²SCAN+rVV10": 20.2, "r²SCAN": 21.5, "PBEsol": 15.6, "LDA": 10.8, "HSE06": 20.2, "methods_agree_on_the_sign": "yes"}, "the tetragonal (P4₂/nmc) phase's energy over the polar phase's, in meV per formula unit": {"r²SCAN+rVV10": -109.7, "r²SCAN": -109.0, "PBEsol": -103.9, "LDA": -102.5, "HSE06": -106.9, "methods_agree_on_the_sign": "yes"}, "the polar phase's gap, in eV": {"r²SCAN+rVV10": -0.36, "r²SCAN": -0.29, "PBEsol": -0.29, "LDA": -0.35, "HSE06": -0.36, "methods_agree_on_the_sign": "yes"}, "the polar phase's last filled and first empty levels, in eV": {"HSE06": [0.02, -0.34]}}, "phases": {"polar orthorhombic (Pca2₁)": {"search": "PET-MAD relaxed 371 starts, of which 160 kept this phase, and r²SCAN+rVV10 refined 18.", "r²SCAN+rVV10": {"a_b_c_A": [5.259, 4.982, 5.038], "volume_per_cation_site_A3": 33.0, "by_element": {"Al": {"coordination": 5.0, "bond_A": 1.886, "bader_charge_e": 2.59}, "Hf": {"coordination": 6.2, "bond_A": 2.108, "bader_charge_e": 2.72}, "Zr": {"coordination": 6.5, "bond_A": 2.14, "bader_charge_e": 2.69}, "O": {"coordination": 3.1, "bond_A": 2.08, "bader_charge_e": -1.39}}, "mean_anion_shifts_from_fluorite_A": {"tetragonal_along_a": 0.379, "polar_along_c": 0.194, "antipolar_along_c": 0.274}, "rms_shift_from_the_pure_phase_A": 0.24}, "r²SCAN": {"a_b_c_A": [5.287, 4.99, 5.056]}, "PBEsol": {"a_b_c_A": [5.251, 4.983, 5.034]}, "LDA": {"a_b_c_A": [5.19, 4.945, 4.989]}, "gap_eV": {"r²SCAN+rVV10": 4.32, "r²SCAN": 4.38, "PBEsol": 3.83, "LDA": 3.79, "HSE06": 5.46}, "lowest_sites_found": [{"what": "anion vacancy", "bonded_sites": ["Al", "Hf", "Hf", "Hf"], "nearest_dopant_A": 2.1, "nearest_vacancy_A": 6.0}, {"what": "anion vacancy", "bonded_sites": ["Al", "Al", "Hf", "Hf"], "nearest_dopant_A": 2.1, "nearest_vacancy_A": 6.0}]}, "monoclinic (P2₁/c)": {"search": "PET-MAD relaxed 187 starts, of which 182 kept this phase, and r²SCAN+rVV10 refined 17.", "r²SCAN+rVV10": {"a_b_c_A": [5.307, 5.092, 5.087], "angles_deg": [90.0, 90.0, 98.7], "volume_per_cation_site_A3": 33.97, "by_element": {"Al": {"coordination": 5.2, "bond_A": 1.902, "bader_charge_e": 2.59}, "Hf": {"coordination": 6.3, "bond_A": 2.105, "bader_charge_e": 2.71}, "Zr": {"coordination": 6.4, "bond_A": 2.127, "bader_charge_e": 2.68}, "O": {"coordination": 3.2, "bond_A": 2.08, "bader_charge_e": -1.39}}}, "r²SCAN": {"a_b_c_A": [5.325, 5.104, 5.099], "angles_deg": [90.0, 90.0, 98.7]}, "PBEsol": {"a_b_c_A": [5.295, 5.089, 5.1], "angles_deg": [90.0, 90.0, 99.1]}, "LDA": {"a_b_c_A": [5.241, 5.046, 5.065], "angles_deg": [90.0, 90.0, 99.2]}, "gap_eV": {"r²SCAN+rVV10": 4.37, "r²SCAN": 4.42, "PBEsol": 3.85, "LDA": 3.78, "HSE06": 5.53}, "last_filled_and_first_empty_levels'_shifts_from_the_polar_phase_eV": {"HSE06": [0.05, 0.11]}, "lowest_sites_found": [{"what": "anion vacancy", "bonded_sites": ["Al", "Hf", "Hf"], "nearest_dopant_A": 2.0, "nearest_vacancy_A": 3.9}, {"what": "anion vacancy", "bonded_sites": ["Al", "Hf", "Hf"], "nearest_dopant_A": 2.1, "nearest_vacancy_A": 3.9}]}, "antipolar orthorhombic (Pbca)": {"search": "PET-MAD relaxed 227 starts, of which 196 kept this phase, and r²SCAN+rVV10 refined 17.", "r²SCAN+rVV10": {"a_b_c_A": [5.159, 5.0, 5.065], "volume_per_cation_site_A3": 32.66, "by_element": {"Al": {"coordination": 4.8, "bond_A": 1.862, "bader_charge_e": 2.59}, "Hf": {"coordination": 6.6, "bond_A": 2.123, "bader_charge_e": 2.72}, "Zr": {"coordination": 6.8, "bond_A": 2.158, "bader_charge_e": 2.69}, "O": {"coordination": 3.2, "bond_A": 2.09, "bader_charge_e": -1.39}}}, "r²SCAN": {"a_b_c_A": [5.172, 5.013, 5.079]}, "PBEsol": {"a_b_c_A": [5.158, 4.997, 5.062]}, "LDA": {"a_b_c_A": [5.113, 4.956, 5.019]}, "gap_eV": {"r²SCAN+rVV10": 4.37, "r²SCAN": 4.38, "PBEsol": 3.88, "LDA": 3.89, "HSE06": 5.55}, "last_filled_and_first_empty_levels'_shifts_from_the_polar_phase_eV": {"HSE06": [-0.05, 0.03]}, "lowest_sites_found": [{"what": "anion vacancy", "bonded_sites": ["Al", "Hf", "Hf"], "nearest_dopant_A": 2.0, "nearest_vacancy_A": 5.2}, {"what": "anion vacancy", "bonded_sites": ["Hf", "Hf", "Zr"], "nearest_dopant_A": 4.4, "nearest_vacancy_A": 5.2}]}, "tetragonal (P4₂/nmc)": {"search": "PET-MAD relaxed 187 starts, of which 182 kept this phase, and r²SCAN+rVV10 refined 18.", "r²SCAN+rVV10": {"a_b_c_A": [5.165, 5.043, 5.036], "volume_per_cation_site_A3": 32.79, "by_element": {"Al": {"coordination": 4.5, "bond_A": 1.842, "bader_charge_e": 2.59}, "Hf": {"coordination": 6.4, "bond_A": 2.117, "bader_charge_e": 2.72}, "Zr": {"coordination": 6.8, "bond_A": 2.153, "bader_charge_e": 2.69}, "O": {"coordination": 3.1, "bond_A": 2.079, "bader_charge_e": -1.39}}, "rms_shift_from_the_pure_phase_A": 0.39, "share_of_Hf_and_Zr_with_eight_bonds_of_those_that_vacancies_allow": 0.52}, "r²SCAN": {"a_b_c_A": [5.19, 5.053, 5.05]}, "PBEsol": {"a_b_c_A": [5.157, 5.041, 5.035]}, "LDA": {"a_b_c_A": [5.101, 4.999, 4.996]}, "gap_eV": {"r²SCAN+rVV10": 4.45, "r²SCAN": 4.48, "PBEsol": 3.92, "LDA": 3.88, "HSE06": 5.61}, "last_filled_and_first_empty_levels'_shifts_from_the_polar_phase_eV": {"HSE06": [0.09, 0.24]}, "lowest_sites_found": [{"what": "anion vacancy", "bonded_sites": ["Al", "Al", "Hf", "Hf"], "nearest_dopant_A": 2.1, "nearest_vacancy_A": 6.3}, {"what": "anion vacancy", "bonded_sites": ["Hf", "Hf", "Hf", "Hf"], "nearest_dopant_A": 4.1, "nearest_vacancy_A": 6.3}]}, "non-polar orthorhombic (Pbcn)": {"search": "PET-MAD relaxed 363 starts, of which 129 kept this phase, and r²SCAN+rVV10 refined 12.", "not_found": "In r²SCAN+rVV10 it relaxed to a structure nearer to the tetragonal phase. It ended 0.36 Å rms from the pure tetragonal phase, with 2 atoms over 0.7 Å from its sites, and 27% of the way to the polar phase. That end lies at -40.9 meV per formula unit from the polar phase."}}, "r²SCAN+rVV10_structure_of_the_polar_phase": {"cell_A": [[10.518, 0.0, 0.0], [0.0, 9.964, 0.0], [0.0, 0.0, 10.076]], "fractional_positions": {"Al": "0.0182 0.9832 0.0288; 0.2109 0.5026 0.2660; 0.5620 0.4794 0.4961; 0.4772 0.7673 0.7680", "Hf": "0.0205 0.0081 0.4952; 0.9699 0.2440 0.7390; 0.0110 0.5006 0.5002; 0.9821 0.7390 0.2504; 0.2533 0.9888 0.7498; 0.2776 0.2673 0.0243; 0.2664 0.2516 0.5032; 0.2294 0.5012 0.7576; 0.2567 0.7427 0.4803; 0.5071 0.0140 0.0086; 0.4913 0.2666 0.2672; 0.4809 0.2467 0.7482; 0.5234 0.5219 0.9772; 0.4781 0.7281 0.2437; 0.7299 0.0023 0.2414; 0.7248 0.0048 0.7515; 0.7637 0.2384 0.9928; 0.7662 0.2262 0.4892; 0.7371 0.5144 0.7409; 0.7666 0.7496 0.9943; 0.7695 0.7457 0.5057", "Zr": "0.9827 0.2355 0.2363; 0.0136 0.5064 0.0046; 0.9893 0.7529 0.7576; 0.2393 0.0187 0.2441; 0.2587 0.7478 0.9986; 0.5119 0.9960 0.5000; 0.7306 0.5082 0.2395", "O": "0.1345 0.1375 0.0986; 0.1149 0.1467 0.3725; 0.1378 0.1432 0.6478; 0.0744 0.4050 0.1785; 0.1787 0.4088 0.4246; 0.0665 0.4058 0.6751; 0.1739 0.3994 0.9227; 0.1428 0.6374 0.1303; 0.0975 0.6376 0.3771; 0.1590 0.6306 0.6200; 0.1153 0.6434 0.8783; 0.0697 0.9045 0.1788; 0.1824 0.9100 0.4146; 0.0852 0.8981 0.6610; 0.1592 0.9273 0.9199; 0.3941 0.1303 0.1349; 0.3628 0.1174 0.3806; 0.3880 0.1026 0.6312; 0.3400 0.1267 0.8805; 0.3185 0.3680 0.1936; 0.4372 0.3601 0.4397; 0.3212 0.3511 0.6721; 0.4268 0.3588 0.9184; 0.3970 0.6304 0.0840; 0.3291 0.6196 0.3383; 0.3746 0.6214 0.8283; 0.3211 0.8613 0.1562; 0.4264 0.8384 0.4124; 0.3357 0.8247 0.6590; 0.4106 0.8709 0.8986; 0.6410 0.1422 0.1224; 0.6119 0.1326 0.3733; 0.6357 0.1384 0.6241; 0.6007 0.1444 0.8757; 0.5699 0.4074 0.1520; 0.6775 0.3834 0.4031; 0.5714 0.4046 0.6662; 0.6855 0.4106 0.9118; 0.6390 0.6454 0.1121; 0.5862 0.6075 0.3591; 0.6448 0.6168 0.5929; 0.6131 0.6627 0.8507; 0.5635 0.9037 0.1720; 0.6783 0.8977 0.4198; 0.5716 0.8888 0.6741; 0.6741 0.9150 0.9312; 0.8919 0.0936 0.1050; 0.8646 0.0991 0.3614; 0.8857 0.1013 0.6126; 0.8542 0.1176 0.8561; 0.8222 0.3392 0.1646; 0.9288 0.3363 0.4189; 0.8213 0.3464 0.6593; 0.9367 0.3371 0.9207; 0.8862 0.6053 0.1256; 0.8508 0.6065 0.3775; 0.8976 0.6143 0.6288; 0.8638 0.6105 0.8754; 0.8161 0.8362 0.1776; 0.9341 0.8433 0.4276; 0.8217 0.8437 0.6818; 0.9307 0.8539 0.9349"}}, "notes_on_the_results": {"doubts": ["The cell that is listed as tetragonal is so only on average. It has distorted with the cell's own period, and only 52% of the Hf and Zr that could have eight bonds keep them. An undistorted tetragonal phase would lie higher."]}, "run_times": ["one phase's search with PET-MAD, and its r²SCAN+rVV10 relaxations in our DFT code, 20 runs (94 atoms): 720 to 6,597 s each on 8 vCPUs (AMD EPYC, AMD EPYC 9755, Intel Xeon).", "tighter r²SCAN+rVV10 relaxations of the phases in our DFT code, 12 runs (94 atoms): 60 to 148 s each on 8 vCPUs (AMD EPYC 9755, Intel Xeon Platinum 8124M).", "r²SCAN+rVV10 single points in our DFT code, with a search for lower electronic states and Bader charges (94 atoms): 1,143 s on 8 vCPUs (AMD EPYC 9755).", "the phases, bands and saddle relaxed again in r²SCAN, in our DFT code, with steps from PET-MAD (94 atoms): 227 s on 8 vCPUs (AMD EPYC 9755).", "tighter r²SCAN relaxations of the phases in our DFT code (94 atoms): 332 s on 8 vCPUs (AMD EPYC 9755).", "r²SCAN single points in our DFT code, with a search for lower electronic states (94 atoms): 383 s on 8 vCPUs (AMD EPYC 9755).", "the phases, bands and saddle relaxed again in PBEsol, in our DFT code, with steps from PET-MAD (94 atoms): 162 s on 8 vCPUs (AMD EPYC 9755).", "tighter PBEsol relaxations of the phases in our DFT code (94 atoms): 227 s on 8 vCPUs (AMD EPYC 9755).", "PBEsol single points in our DFT code, with a search for lower electronic states (94 atoms): 113 s on 8 vCPUs (AMD EPYC 9755).", "the phases, bands and saddle relaxed again in LDA, in our DFT code, with steps from PET-MAD (94 atoms): 235 s on 8 vCPUs (AMD EPYC 9755).", "tighter LDA relaxations of the phases in our DFT code (94 atoms): 147 s on 8 vCPUs (AMD EPYC 9755).", "LDA single points in our DFT code, with a search for lower electronic states (94 atoms): 112 s on 8 vCPUs (AMD EPYC 9755).", "HSE06 single points in our DFT code, with a search for lower electronic states (94 atoms): 45 s on one H100.", "r²SCAN+rVV10 single points in our DFT code, with a search for lower electronic states, 2 runs (94 atoms): 258 to 282 s each on 8 vCPUs (AMD EPYC 9755)."]}